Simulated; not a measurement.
{"formula": "Ni4RhPt", "space_group": "P4/mmm", "property": "magnetic moments under pressure", "method": {"name": "r²SCAN, from cells of slightly less and more volume with the shape and atoms relaxed, at 0 K", "program": "dft", "known_error": "In our tests of r²SCAN on three strongly magnetic metals, the net moment's fall with pressure was within 12% of the measured one in two of them, but three times too small in YFe₂, and in 29 crystals whose d ln m/d ln V was 1 or more, another meta-GGA found no magnetic order in half, and typically differed by a factor of two in the rest."}, "notes": ["The values leave out spin–orbit coupling.", "The remaining notes are on the crystal's structure and ground state.", "The magnetic orders were compared without spin–orbit coupling, which is strong on Rh, and can change which is lowest.", "r²SCAN can give a metal moments that are too large, or that the real one lacks, and can choose the wrong order."], "structure": {"cell": {"a": 2.622, "c": 10.556}, "sites": [["Ni", "2g", 0, 0, 0.3245], ["Ni", "2h", 0.5, 0.5, 0.17], ["Rh", "1a", 0, 0, 0], ["Pt", "1d", 0.5, 0.5, 0.5]], "relaxed_in": "r²SCAN", "starting_structure": "a calculated one from the Alexandria database"}, "values": {"log_moment_slope_with_log_volume": 0.89, "hydrostatic_bulk_modulus_GPa": 224}, "ground_state": {"method": "r²SCAN", "program": "dft", "energy_above_hull_meV_per_atom": 54, "magnetic_order": "ferromagnetic"}, "notes_on_the_results": {"notes": ["With 2% less and more volume (steps of 0.02 in ln V), and the shape and atoms relaxed, in the same magnetic order, the pressure changes by +4.72 and −4.25 GPa, which is a bulk modulus of 224 GPa. Each 1% of volume changes a by 0.29% and c by 0.42%.", "The integral of the spin density's size, which is 0.87 μB per atom, changes by −1.71% when squeezed and by +1.85% when stretched, so d ln m/d ln V is 0.89. The net moment changes by −0.062 and +0.070 μB per formula unit."]}, "run_times": {"this_property": ["r²SCAN relaxation in a fixed cell, 5 runs (6 atoms, 1,176 k-points, spin-polarised): from 18 s (2 steps) to 25 s (3 steps) on 16 vCPUs (Intel Xeon), summing to 1.8 min."]}}